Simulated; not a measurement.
{"subject": "β-Ga₂O₃ with In on 1.67% of the Ga sites (6.3×10²⁰ cm⁻³)", "series": ["Dopants on 1.67% of the Ga sites of β-Ga₂O₃ (6.3×10²⁰ cm⁻³)", "In on Ga in β-Ga₂O₃"], "host": {"name": "β-Ga₂O₃", "space_group": "C2/m", "conventional_vectors_ang": {"a": [12.256, 0.0, 0.005], "b": [0.0, 3.04, 0.0], "c": [-1.389, 0.0, 5.641]}, "about": "Its lattice was relaxed beforehand in our DFT code, with r²SCAN.", "conduction_edge_at": "Γ", "valence_edge_at": "a point 0.70 Å⁻¹ from Γ"}, "cell": {"about": "One neutral dopant in a periodic cell with the undoped lattice, so the dopants form an ordered array, all of them substitutional, with no pairs, clusters or compensating defects. It doesn't show whether so much can be dissolved, or how much of it would be active in a real sample. In particular, one neutral dopant can't form a negative DX centre by taking another's electron.", "formula": "Ga59O90In", "nearest_dopants_apart_ang": 12.1, "vectors_ang": [[7.517, 7.599, -5.638], [7.517, -7.599, -5.638], [-10.868, 0.0, -5.646]]}, "structure": {"method": "r²SCAN in VASP 6.6.1 (our patched build), on a k-mesh of 3×3×3, through Γ, with our own optimiser. PBEsol first relaxed 12 starts with no symmetry in a cell of 60 atoms: the dopant on each of the 2 distinct sites, and on the best one or two, with its neighbours moved out or in, with a bond broken in either of two ways, and shaken. r²SCAN then relaxed the lowest few there, each with the symmetry that it nearly had, and the best once more with no symmetry and a bond stretched. The lowest, and up to three others that might be lower at this concentration, were then relaxed in this cell. A form with less symmetry is taken only if it's lower by about 0.03 eV. In r²SCAN, a dopant whose valence differs from the replaced atom's began with a moment, and unless one is given lost it, or was lower without it. A hybrid's own relaxation, which wasn't run, might trap a carrier that this leaves free.", "site": "Ga 4i, beside 6 O", "point_group": "m", "keeps_the_site's_symmetry": true, "dopant's_move_ang": 0.04, "bonds_ang": ["O 2.074", "O 2.093", "O 2.093", "O 2.156", "O 2.193", "O 2.193"], "the_replaced_atom's_bonds_ang": ["O 1.938", "O 1.945", "O 1.945", "O 2.012", "O 2.073", "O 2.073"], "atoms_near_the_dopant_ang": ["In 0.000 0.000 0.000", "O 2.046 0.000 0.339", "O -0.431 1.666 1.191", "O -0.431 -1.666 1.191", "O -2.008 0.000 -0.787", "O 0.140 -1.613 -1.479", "O 0.140 1.613 -1.479", "Ga -0.010 3.088 -0.044", "Ga -0.010 -3.088 -0.044", "Ga -1.757 -1.534 -2.150", "Ga -1.757 1.534 -2.150", "Ga 0.109 1.550 2.934", "O 1.094 0.000 3.134", "Ga 0.109 -1.550 2.934", "Ga -3.288 0.000 0.571", "Ga 2.970 -1.551 0.603", "Ga 2.970 1.552 0.603", "O 2.466 0.000 -2.439", "Ga 1.493 -1.533 -2.759", "Ga 1.493 1.533 -2.759", "O -1.365 0.000 -3.290", "O 1.911 3.036 0.305", "O 1.911 -3.036 0.305", "O -2.758 0.000 2.334", "O -1.915 3.058 -0.740", "O -1.915 -3.058 -0.740"]}, "lattice_strain": {"method": "r²SCAN in VASP 6.6.1 (our patched build): the doped cell's stress, less the undoped cell's and corrected for the plane waves' cutoff and the forces left on its atoms, over the host's stiffness. This is the strain that would free the cell, to first order, averaged over the dopant's orientations. It includes the free carriers' own effect. The bands below are at the undoped lattice, and the gap's further change is the undoped host's under this strain, in r²SCAN.", "known_error": "Against measured lattices, for 17 dopants in Si, Ge, diamond, GaAs, GaSb and two oxides, the median error in the strain over the dopants' density was 0.25 Å³, or 9%, with every sign right, which passed our check. In those oxides, Nb's in SrTiO₃ was 1% too large, and Sn's in In₂O₃ 37% too small. It has no layered host.", "mean_linear_strain_percent": 0.179, "by_axis_percent": {"along a": 0.211, "along b": 0.214, "normal to a and b": 0.112}, "linear_strain_over_the_dopants'_density_ang3": 2.82, "gap's_further_change_eV": -0.042}, "bands": {"method": "Each method is a self-consistent run in VASP 6.6.1 (our patched build) on the structure above, with a Gaussian smearing of 0.08 eV and no spin–orbit coupling. Our own script unfolds its orbitals by projecting them on the host's Bloch states. A doped cell's band edge is where most of the weight of the host's edge state has gone, so the dopant's own states may lie in the gap beyond it. Where the dopant splits degenerate states, an edge or valley is the mean of those that fold onto one k-point of the cell. Changes are from the same cell with no dopant, and an edge's own shift is against the mean potential at the cores of the host's atoms beyond the dopant's neighbours. A share on an atom is that of the weight within all the atoms' spheres. Carriers count as free where over half of their orbital (or 35%, if that gives a whole number of them) lies on the host's few states nearest the edge, or nearly all on its nearest dozen, and the edge itself holds some. Two filled orbitals that share one such state evenly count as one. The plane waves reach 430 eV, with the PAW files Ga_d_GW, In_d_GW and O_GW. The array folds host states near the conduction edge onto each other, and the dopant's self-consistent potential mixes them. The scattering potential is the root-mean-square matrix element between those that first become nearly level, about 0.92 eV from the edge and 0.56 Å⁻¹ apart, times the cell's volume. Where a second band is nearly level at the same wavevector, the mean includes the element with it too, which may be zero by symmetry. In the Born approximation the rate of scattering between them goes as its square. It isn't a mobility, and says nothing of scattering between other states. It's left out where the dopant mixes them strongly with further levels.", "known_error": "For 11 isovalent dopants in tetrahedral hosts and In₂O₃, HSE06's change of gap, with the lattice free, always had the measured sign, and a median error of 0.02 eV, or 18% (15 to 34% in the meta-GGAs). It missed our check on the differences between one host's dopants. In our tests on F in ZnO and Al in Si, a cutoff of 620 eV with finer grids moved the meta-GGAs' change of gap, Fermi level and mass by at most 1%. For Al in 54 atoms of Si, a finer k-mesh moved HSE06's by 3%, 1% and under 1%. The array's shape matters. For 147 dopants in two shapes of cell, scaled to one concentration, r²SCAN's change of gap differed by a median of 0.012 eV (28% of it), and for one in ten by over 0.04 eV, or more than its own size. ", "r²SCAN, a meta-GGA": {"k_mesh": "3×3×3, through Γ", "spin": "It was run without spin.", "outcome": "It gives no free carriers.", "undoped_gap_eV": 2.964, "gap_change_eV": 0.012, "conduction_edge": {"shift_eV": 0.006, "weight_kept_percent": 100, "on_the_dopant_percent": 1.6}, "valence_edge": {"shift_eV": -0.006, "weight_kept_percent": 99, "on_the_dopant_percent": 0.2}, "gap_between_the_cell's_filled_and_empty_bands_at_the_k_points_run_eV": 2.973, "conduction_band_at_the_level_that_one_electron_for_each_dopant_would_reach": {"slope_over_the_undoped_band's": 1.0, "with_only_the_seven_nearest_put_down_to_the_array": 1.0, "with_the_array's_own_slowing": 1.0, "weight_kept_percent": 100, "on_the_dopant_percent": 1.5, "mostly_in_its_shell": "s", "on_the_replaced_atom_when_undoped_percent": 0.9}, "scattering_potential_for_electrons_eV_ang3": 23.0}, "TASK, a meta-GGA made for band gaps": {"k_mesh": "3×3×3, through Γ", "spin": "It was run without spin.", "outcome": "It gives no free carriers.", "undoped_gap_eV": 4.06, "gap_change_eV": 0.009, "conduction_edge": {"shift_eV": 0.003, "weight_kept_percent": 100, "on_the_dopant_percent": 1.2}, "valence_edge": {"shift_eV": -0.006, "weight_kept_percent": 99, "on_the_dopant_percent": 0.2}, "gap_between_the_cell's_filled_and_empty_bands_at_the_k_points_run_eV": 4.067, "conduction_band_at_the_level_that_one_electron_for_each_dopant_would_reach": {"slope_over_the_undoped_band's": 1.0, "with_only_the_seven_nearest_put_down_to_the_array": 1.0, "with_the_array's_own_slowing": 1.0, "weight_kept_percent": 100, "on_the_dopant_percent": 1.2, "mostly_in_its_shell": "s", "on_the_replaced_atom_when_undoped_percent": 0.9}, "scattering_potential_for_electrons_eV_ang3": 26.0}, "LAK, a meta-GGA made for gaps and bonding": {"k_mesh": "3×3×3, through Γ", "spin": "It was run without spin.", "outcome": "It gives no free carriers.", "undoped_gap_eV": 3.245, "gap_change_eV": 0.014, "conduction_edge": {"shift_eV": 0.007, "weight_kept_percent": 100, "on_the_dopant_percent": 1.5}, "valence_edge": {"shift_eV": -0.006, "weight_kept_percent": 99, "on_the_dopant_percent": 0.2}, "gap_between_the_cell's_filled_and_empty_bands_at_the_k_points_run_eV": 3.257, "conduction_band_at_the_level_that_one_electron_for_each_dopant_would_reach": {"slope_over_the_undoped_band's": 1.0, "with_only_the_seven_nearest_put_down_to_the_array": 1.0, "with_the_array's_own_slowing": 1.0, "weight_kept_percent": 100, "on_the_dopant_percent": 1.4, "mostly_in_its_shell": "s", "on_the_replaced_atom_when_undoped_percent": 0.9}, "scattering_potential_for_electrons_eV_ang3": 23.0}, "no_result": {"HSE06": "It wasn't run in this cell."}, "agreement": "The methods agree on the number of free carriers. At the undoped lattice the gap widens in r²SCAN and LAK, and changes by no more than 0.01 eV in TASK."}, "run_times": ["PBEsol relaxation of a doped cell in VASP, 12 runs (60 atoms): 200 to 952 s each on 8 vCPUs (AMD EPYC, Intel Xeon).", "r²SCAN relaxation of a doped cell in VASP, 5 runs (60 to 150 atoms): 1,214 to 6,548 s each on 32 vCPUs (AMD EPYC).", "r²SCAN bands of the doped cell in VASP (150 atoms): 3,196 s on 32 vCPUs (AMD EPYC).", "r²SCAN bands of the undoped cell in VASP (150 atoms): 3,555 s on 32 vCPUs (AMD EPYC).", "TASK bands of the doped cell in VASP (150 atoms): 3,766 s on 32 vCPUs (Intel Xeon).", "TASK bands of the undoped cell in VASP (150 atoms): 3,076 s on 32 vCPUs (Intel Xeon).", "LAK bands of the doped cell in VASP (150 atoms): 3,237 s on 32 vCPUs (AMD EPYC).", "LAK bands of the undoped cell in VASP (150 atoms): 3,774 s on 32 vCPUs (AMD EPYC).", "r²SCAN stress of the doped cell in VASP (150 atoms): 8,624 s on 32 vCPUs (AMD EPYC).", "r²SCAN stress of the undoped cell in VASP (150 atoms): 4,655 s on 32 vCPUs (AMD EPYC)."]}